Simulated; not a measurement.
{"formula": "GdCoAl5", "space_group": "P4/mmm", "property": "Bader charges", "method": {"name": "r²SCAN, with Bader's analysis of the density", "program": "our DFT code", "known_error": "In our tests on over 100 crystals, our DFT code's and VASP's mean charges of an element differed by 0.01 e in the median, and by about 0.3 e at most, in perchlorates, where our DFT code's match a calculation with all the electrons."}, "notes": ["Sites are numbered by element in the order of the structure's list, and are given only where an element's atoms differ by 0.05 e or more.", "A Bader charge is not an oxidation state: in a salt it's usually smaller, and in an alloy it also counts how the atoms share the space.", "Our own script averages the atoms' charges, and gives any maximum of the density on a bond between two like atoms of a non-metal or metalloid to those atoms.", "Electrons between the atoms, as in an electride, count as an atom's unless the density has a maximum there.", "The remaining notes are on the crystal's structure and ground state.", "r²SCAN puts the magnetic metals Cr, Fe and Co too low in energy beside many of their compounds, so one that has been made can seem unstable, most of all where that element is among its competing phases.", "r²SCAN can choose the wrong magnetic order in a metal."], "values": {"mean_charges_e": {"Gd": 1.03, "Co": -3.9, "Al": 0.57}, "charges_of_unlike_sites_e": {"Al1": -0.52, "Al2": 0.85}, "mean_basin_volumes_Å3": {"Gd": 17.5, "Co": 30.5, "Al": 14.4}}, "structure": {"cell": {"a": 4.189, "c": 6.851}, "sites": [["Gd", "1a", 0, 0, 0], ["Co", "1b", 0, 0, 0.5], ["Al", "1c", 0.5, 0.5, 0], ["Al", "4i", 0, 0.5, 0.3129]], "relaxed_in": "r²SCAN", "starting_structure": "a calculated one from the Alexandria database"}, "ground_state": {"method": "r²SCAN", "program": "our DFT code", "energy_above_hull_meV_per_atom": 21, "magnetic_order": "antiferromagnetic"}, "run_times": {"this_property": ["Our DFT code, r²SCAN single point with Bader charges (14 atoms, 360 k-points, spin-polarised): 38 s on 16 vCPUs (Intel Xeon)."]}}